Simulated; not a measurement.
{"formula": "MnCuSb2", "space_group": "Amm2", "property": "relaxed structure and formation energy", "method": {"name": "r²SCAN", "program": "dft", "known_error": "On magnetic metals in our tests, it missed measured formation enthalpies by 0.08 eV per atom and volumes by 2% on average. Its competing phases and elements may have used any of our builds. Put on one zero, their energies agreed within 0.13 meV per atom in nine of ten, but about one magnetic run in fifty ended in another state."}, "notes": ["A learned potential took the relaxation's first steps, and DFT finished it. No distortion of lower symmetry was looked for, except any that an order of spins or orbitals brings, so the crystal may be unstable against one.", "The values with spin–orbit coupling rest on a further run, with no atom moved and the spins started along c. All the others leave it out.", "The hull is built from a list of measured and predicted phases of these elements, in the same method. Most of those were relaxed by a learned potential and then loosely by DFT, which in a few left the potential's cell as it was.", "In our tests the cohesive energies of 22 transition metals missed by 0.4 eV per atom on average, and a compound carries its elements' errors in proportion.", "The states at the Fermi level are averaged over about 0.1 eV.", "A label such as Sb1 counts that element's sites, in the structure's order.", "The formation energy is relative to antiferromagnetic δ-Mn (lower in r²SCAN than its usual form), fcc Cu and rhombohedral Sb.", "r²SCAN can give a metal moments that are too large, or that the real one lacks, and can choose the wrong order."], "structure": {"cell": {"a": 4.019, "b": 3.832, "c": 10.111}, "sites": [["Mn", "2a", 0, 0, 0], ["Cu", "2b", 0.5, 0, 0.1702], ["Sb", "2a", 0, 0, 0.7183], ["Sb", "2b", 0.5, 0, 0.4397]], "relaxed_in": "r²SCAN", "before_relaxation": {"source": "a calculated one from the Alexandria database", "space_group": "Amm2", "cell": {"a": 4.085, "b": 3.741, "c": 9.977}, "sites": [["Mn", "2a", 0, 0, 0], ["Cu", "2b", 0.5, 0, 0.1612], ["Sb", "2a", 0, 0, 0.7162], ["Sb", "2b", 0.5, 0, 0.436]]}}, "values": {"formation_energy_eV_per_atom": 0.033, "energy_above_hull_meV_per_atom": 150, "cohesive_energy_eV_per_atom": 3.02, "band_gap_eV": 0.0, "states_at_fermi_level_per_eV_per_atom": 0.45, "unenhanced_sommerfeld_coefficient_mJ_per_K2_per_mol_of_atoms": 1.07, "density_g_per_cm3": 7.72, "volume_Å3_per_atom": 19.47, "magnetic_order": "ferromagnetic", "kind_of_order_is_decided_in_this_method": true, "net_moment_μB_per_formula_unit": 3.7, "formation_energy_with_spin_orbit_eV_per_atom": 0.035, "band_gap_with_spin_orbit_eV": 0.0, "states_at_fermi_level_with_spin_orbit_per_eV_per_atom": 0.46, "dimensions_of_bonding": 3, "is_polar": true, "nearest_neighbours_Å": {"Mn–Cu": 2.65, "Cu–Sb": 2.73}, "neighbours": {"Mn": "2 Cu at 2.65 Å and 7 Sb (4 at 2.84, 1 at 2.85 and 2 at 2.92 Å)", "Cu": "2 Mn at 2.65 Å and 7 Sb (1 at 2.73, 4 at 2.82 and 2 at 3.02 Å)", "Sb1": "4 Cu at 2.82 Å and 3 Mn (1 at 2.85 and 2 at 2.92 Å)", "Sb2": "3 Cu (1 at 2.73 and 2 at 3.02 Å) and 4 Mn at 2.84 Å"}, "shortest_distances_of_other_pairs_Å": {"Sb–Sb": 3.46, "Mn–Mn": 3.83, "Cu–Cu": 3.83}, "lowest_mixture_of_other_formulas": [{"formula": "MnSb", "space_group": "P6_3/mmc", "share_of_atoms": 0.5, "formation_energy_eV_per_atom": -0.235, "structure_is_from": "the Materials Project"}, {"formula": "Cu", "share_of_atoms": 0.25}, {"formula": "Sb", "share_of_atoms": 0.25}], "energy_above_that_mixture_meV_per_atom": 150}, "notes_on_the_results": {"notes": ["Another structure of this formula, one built by analogy in space group P-3m1, lies 105 meV per atom below the crystal. That structure has a formation energy of −0.073 eV per atom and 20.2 Å³ per atom, and is listed with 4 atoms in its primitive cell. On its own mesh of k-points, that structure's gap is zero in r²SCAN (a full calculation may find another magnetic order, and a gap that differs by about 1 eV)."]}, "run_times": {"relaxation_and_ground_state": ["The learned potential PET-OMat, first guess at the structure, which DFT may not use (4 atoms): 11 s on 4 vCPUs (AMD EPYC).", "r²SCAN single point, 10 runs (spin-polarised): from 10 s (4 atoms, 120 k-points) to 34 s (8 atoms, 200 k-points, light settings) on 4 vCPUs (Intel Xeon), summing to 3.6 min.", "r²SCAN single point, 3 runs (spin-polarised): from 13 s (8 atoms, 240 k-points, light settings) to 63 s (8 atoms, 576 k-points) on 16 vCPUs (Intel Xeon), summing to 1.7 min.", "r²SCAN relaxation, 4 runs (spin-polarised): from 16 s (4 atoms, 480 k-points, 7 steps) to 56 s (4 atoms, 3,024 k-points, 6 steps) on 16 vCPUs, summing to 2.3 min.", "r²SCAN single point with band energies (4 atoms, 3,024 k-points, bands at 428 k-points, spin-polarised): 17 s on 16 vCPUs (AMD EPYC).", "r²SCAN single point with density of states (4 atoms, 1,944 k-points, spin-polarised): 26 s on 16 vCPUs (Intel Xeon).", "r²SCAN+SOC single point with density of states (4 atoms, 1,944 k-points): 97 s on 16 vCPUs (Intel Xeon).", "Together these used 2.0 vCPU-hours."]}}